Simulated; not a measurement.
{"material": "amorphous Al₀.₉Y₀.₁O₁.₅ on GaN", "family": "amorphous insulators on GaN and silicon carbide", "design": {"channel": "GaN", "host": "Al", "guest": "Y", "share": 0.1, "nitrogen": 0}, "what": "one periodic stack of amorphous Al₀.₉Y₀.₁O₁.₅ and GaN(0001), with two interfaces", "formula": "Al45Ga120Y5H18N120O84", "method": "Quenched from the melt with the learned potential PET-MAD, and partly relaxed in r²SCAN with the channel's inner planes held. The barriers use this stack's line-up, HSE06 edges for the channel, and dielectric-dependent PBE0 edges for the vibrating glass. The channel is two mirrored halves, whose backs are capped with hydrogen and face each other across a gap.", "check_against_measurements": {"summary": "Barriers for holes were compared with 18 photoemission values from three groups, mostly of simple oxides on GaN. A change of insulator within one group's values was 0.63 eV off, against 1.03 eV for predicting no change, but among the metal oxides alone it was hardly better than predicting no change. Barriers for electrons failed the same check (1.6 eV off, no better than no change), and oxynitrides, the interface's own dipole and the other properties are unchecked.", "properties": {"barrier for holes": {"bar": "missed, with an error in a change of 0.63 eV, where 0.5 was allowed and predicting no change gives 1.03", "least_change_taken_as_resolved": "0.65 eV"}}, "failed": {"barrier for electrons": "an error in a change of 1.63 eV, against a bar of 0.50 and 1.60 for predicting no change"}}, "known_limit": "Against 12 measured cases on GaN and SiC, ten of this method's conduction edges were within about 0.8 eV, as often high as low. MgO's was about 3 eV too low, and that of an oxide of Al and Ti 1.5 eV too high. So a change in the barrier for electrons between insulators was no better than predicting none.", "caveats": ["By our own rule, a cell is partly crystallised if its cations' strongest Bragg peak is over half a perfect crystal's. Glassy ones have 0.15 to 0.4 of it, and some lie between.", "The hybrid's gaps of these glasses can miss those of real films by about 2 eV either way. Silica's is 9.9 eV against a measured 8.9 (Afanas'ev and Stesmans, 2000), and MgO's barriers on GaN are 2.3 eV for holes and 0.1 for electrons, against a measured 1.2 and 2.8 (Supardan and colleagues, 2019)."], "against_photoemission": "This very pair wasn't compared. In the check's Al₂O₃ on GaN, the insulator's conduction edge over the channel's valence edge is 0.13 eV above the median of 3 series of measurements (whose values span 0.8 eV), and the barrier for holes is within 0.1 eV of the median of 2 series of measurements (whose values span 0.8 eV). This design may miss by another amount.", "quench_ps": 13.8, "partly_crystallised": false, "strongest_bragg_peak_of_the_cations": 0.392, "barriers_ev": {"electrons": 1.753, "holes": 2.142}, "r2scan_gap_at_one_k_point_ev": 2.035, "largest_force_left_ev_angstrom": 0.072, "structure_from_learned_potential": {"lattice_angstrom": [[9.567, 5.524, 0.0], [-9.567, 5.524, 0.0], [0.0, 0.0, 44.846]], "sites_fractional": [["Ga", 0.9951, 0.492, 0.6286], ["Ga", 0.1577, 0.8237, 0.6262], ["Ga", 0.0016, 0.9958, 0.6243], ["Ga", 0.1685, 0.3265, 0.6259], ["Ga", 0.3253, 0.6576, 0.6231], ["Ga", 0.3366, 0.1603, 0.6269], ["Ga", 0.4969, 0.4955, 0.6251], ["Ga", 0.6577, 0.8298, 0.6255], ["Ga", 0.4975, 0.9966, 0.6263], ["Ga", 0.6656, 0.3307, 0.6282], ["Ga", 0.8261, 0.6647, 0.6227], ["Ga", 0.8342, 0.1587, 0.629], ["N", 0.159, 0.659, 0.6115], ["N", 0.3278, 0.991, 0.6121], ["N", 0.1692, 0.1616, 0.6112], ["N", 0.3305, 0.4938, 0.6104], ["N", 0.4927, 0.8289, 0.6108], ["N", 0.4985, 0.3293, 0.6122], ["N", 0.6577, 0.6631, 0.61], ["N", 0.8309, 0.9931, 0.6125], ["N", 0.668, 0.1623, 0.613], ["N", 0.8313, 0.4976, 0.6123], ["N", 0.9971, 0.8289, 0.61], ["N", 0.999, 0.3266, 0.6133], ["Ga", 0.1648, 0.6656, 0.568], ["Ga", 0.3325, 0.9987, 0.5683], ["Ga", 0.1677, 0.1665, 0.5679], ["Ga", 0.3332, 0.4989, 0.5673], ["Ga", 0.4993, 0.8333, 0.5676], ["Ga", 0.5001, 0.3327, 0.5684], ["Ga", 0.6651, 0.6664, 0.5672], ["Ga", 0.8329, 0.9996, 0.5683], ["Ga", 0.6674, 0.1663, 0.569], ["Ga", 0.8333, 0.499, 0.5685], ["Ga", 0.0002, 0.8331, 0.5672], ["Ga", 0.9997, 0.3325, 0.569], ["N", 0.0, 0.5, 0.5535], ["N", 0.1667, 0.8333, 0.5535], ["N", 0.0, 0.0, 0.5535], ["N", 0.1667, 0.3333, 0.5535], ["N", 0.3333, 0.6667, 0.5535], ["N", 0.3333, 0.1667, 0.5535], ["N", 0.5, 0.5, 0.5535], ["N", 0.6667, 0.8333, 0.5535], ["N", 0.5, 0.0, 0.5535], ["N", 0.6667, 0.3333, 0.5535], ["N", 0.8333, 0.6667, 0.5535], ["N", 0.8333, 0.1667, 0.5535], ["Ga", 0.0, 0.5, 0.5098], ["Ga", 0.1667, 0.8333, 0.5098], ["Ga", 0.0, 0.0, 0.5098], ["Ga", 0.1667, 0.3333, 0.5098], ["Ga", 0.3333, 0.6667, 0.5098], ["Ga", 0.3333, 0.1667, 0.5098], ["Ga", 0.5, 0.5, 0.5098], ["Ga", 0.6667, 0.8333, 0.5098], ["Ga", 0.5, 0.0, 0.5098], ["Ga", 0.6667, 0.3333, 0.5098], ["Ga", 0.8333, 0.6667, 0.5098], ["Ga", 0.8333, 0.1667, 0.5098], ["N", 0.1667, 0.6667, 0.4955], ["N", 0.3333, 1.0, 0.4955], ["N", 0.1667, 0.1667, 0.4955], ["N", 0.3333, 0.5, 0.4955], ["N", 0.5, 0.8333, 0.4955], ["N", 0.5, 0.3333, 0.4955], ["N", 0.6667, 0.6667, 0.4955], ["N", 0.8333, 1.0, 0.4955], ["N", 0.6667, 0.1667, 0.4955], ["N", 0.8333, 0.5, 0.4955], ["N", 0.0, 0.8333, 0.4955], ["N", 1.0, 0.3333, 0.4955], ["Ga", 0.1667, 0.6667, 0.4519], ["Ga", 0.3333, 1.0, 0.4519], ["Ga", 0.1667, 0.1667, 0.4519], ["Ga", 0.3333, 0.5, 0.4519], ["Ga", 0.5, 0.8333, 0.4519], ["Ga", 0.5, 0.3333, 0.4519], ["Ga", 0.6667, 0.6667, 0.4519], ["Ga", 0.8333, 1.0, 0.4519], ["Ga", 0.6667, 0.1667, 0.4519], ["Ga", 0.8333, 0.5, 0.4519], ["Ga", 0.0, 0.8333, 0.4519], ["Ga", 1.0, 0.3333, 0.4519], ["N", 0.0, 0.5, 0.4376], ["N", 0.1667, 0.8333, 0.4376], ["N", 0.0, 0.0, 0.4376], ["N", 0.1667, 0.3333, 0.4376], ["N", 0.3333, 0.6667, 0.4376], ["N", 0.3333, 0.1667, 0.4376], ["N", 0.5, 0.5, 0.4376], ["N", 0.6667, 0.8333, 0.4376], ["N", 0.5, 0.0, 0.4376], ["N", 0.6667, 0.3333, 0.4376], ["N", 0.8333, 0.6667, 0.4376], ["N", 0.8333, 0.1667, 0.4376], ["Ga", 0.0, 0.5, 0.394], ["Ga", 0.1667, 0.8333, 0.394], ["Ga", 0.0, 0.0, 0.394], ["Ga", 0.1667, 0.3333, 0.394], ["Ga", 0.3333, 0.6667, 0.394], ["Ga", 0.3333, 0.1667, 0.394], ["Ga", 0.5, 0.5, 0.394], ["Ga", 0.6667, 0.8333, 0.394], ["Ga", 0.5, 0.0, 0.394], ["Ga", 0.6667, 0.3333, 0.394], ["Ga", 0.8333, 0.6667, 0.394], ["Ga", 0.8333, 0.1667, 0.394], ["N", 0.1667, 0.6667, 0.3797], ["N", 0.3333, 1.0, 0.3797], ["N", 0.1667, 0.1667, 0.3797], ["N", 0.3333, 0.5, 0.3797], ["N", 0.5, 0.8333, 0.3797], ["N", 0.5, 0.3333, 0.3797], ["N", 0.6667, 0.6667, 0.3797], ["N", 0.8333, 1.0, 0.3797], ["N", 0.6667, 0.1667, 0.3797], ["N", 0.8333, 0.5, 0.3797], ["N", 0.0, 0.8333, 0.3797], ["N", 1.0, 0.3333, 0.3797], ["H", 0.3333, 1.0, 0.357], ["H", 0.1667, 0.1667, 0.357], ["H", 0.3333, 0.5, 0.357], ["H", 0.5, 0.8333, 0.357], ["H", 0.6667, 0.6667, 0.357], ["H", 0.6667, 0.1667, 0.357], ["H", 0.8333, 0.5, 0.357], ["H", 0.0, 0.8333, 0.357], ["H", 1.0, 0.3333, 0.357], ["Ga", 0.0058, 0.507, 0.9997], ["Ga", 0.1782, 0.8408, 0.0036], ["Ga", 0.0084, 0.9992, 0.9995], ["Ga", 0.1824, 0.3363, 0.9967], ["Ga", 0.3356, 0.6712, 0.9985], ["Ga", 0.3432, 0.1683, 0.0011], ["Ga", 0.51, 0.4982, 0.9992], ["Ga", 0.6712, 0.8342, 0.0021], ["Ga", 0.5178, 0.0059, 0.004], ["Ga", 0.6744, 0.3343, 0.002], ["Ga", 0.837, 0.6698, 0.0016], ["Ga", 0.8437, 0.1681, 0.9964], ["N", 0.1706, 0.6675, 0.0151], ["N", 0.3477, 0.0061, 0.0161], ["N", 0.173, 0.1678, 0.0137], ["N", 0.3429, 0.5051, 0.012], ["N", 0.5024, 0.8307, 0.0153], ["N", 0.507, 0.3345, 0.0151], ["N", 0.6688, 0.6664, 0.0153], ["N", 0.842, 0.0025, 0.0135], ["N", 0.6849, 0.1744, 0.0158], ["N", 0.8399, 0.5042, 0.0148], ["N", 0.0061, 0.8344, 0.0152], ["N", 0.0114, 0.338, 0.0103], ["Ga", 0.1671, 0.6661, 0.0583], ["Ga", 0.3353, 0.0014, 0.0589], ["Ga", 0.1672, 0.167, 0.0574], ["Ga", 0.3346, 0.5008, 0.0567], ["Ga", 0.4994, 0.8318, 0.0584], ["Ga", 0.5007, 0.3337, 0.0583], ["Ga", 0.6663, 0.6661, 0.0583], ["Ga", 0.835, 0.0013, 0.0574], ["Ga", 0.67, 0.1683, 0.0586], ["Ga", 0.8346, 0.5009, 0.0582], ["Ga", 0.0003, 0.8338, 0.0584], ["Ga", 0.0014, 0.3334, 0.0562], ["N", 0.0, 0.5, 0.0722], ["N", 0.1667, 0.8333, 0.0722], ["N", 0.0, 0.0, 0.0722], ["N", 0.1667, 0.3333, 0.0722], ["N", 0.3333, 0.6667, 0.0722], ["N", 0.3333, 0.1667, 0.0722], ["N", 0.5, 0.5, 0.0722], ["N", 0.6667, 0.8333, 0.0722], ["N", 0.5, 0.0, 0.0722], ["N", 0.6667, 0.3333, 0.0722], ["N", 0.8333, 0.6667, 0.0722], ["N", 0.8333, 0.1667, 0.0722], ["Ga", 0.0, 0.5, 0.1158], ["Ga", 0.1667, 0.8333, 0.1158], ["Ga", 0.0, 0.0, 0.1158], ["Ga", 0.1667, 0.3333, 0.1158], ["Ga", 0.3333, 0.6667, 0.1158], ["Ga", 0.3333, 0.1667, 0.1158], ["Ga", 0.5, 0.5, 0.1158], ["Ga", 0.6667, 0.8333, 0.1158], ["Ga", 0.5, 0.0, 0.1158], ["Ga", 0.6667, 0.3333, 0.1158], ["Ga", 0.8333, 0.6667, 0.1158], ["Ga", 0.8333, 0.1667, 0.1158], ["N", 0.1667, 0.6667, 0.1301], ["N", 0.3333, 1.0, 0.1301], ["N", 0.1667, 0.1667, 0.1301], ["N", 0.3333, 0.5, 0.1301], ["N", 0.5, 0.8333, 0.1301], ["N", 0.5, 0.3333, 0.1301], ["N", 0.6667, 0.6667, 0.1301], ["N", 0.8333, 1.0, 0.1301], ["N", 0.6667, 0.1667, 0.1301], ["N", 0.8333, 0.5, 0.1301], ["N", 0.0, 0.8333, 0.1301], ["N", 1.0, 0.3333, 0.1301], ["Ga", 0.1667, 0.6667, 0.1737], ["Ga", 0.3333, 1.0, 0.1737], ["Ga", 0.1667, 0.1667, 0.1737], ["Ga", 0.3333, 0.5, 0.1737], ["Ga", 0.5, 0.8333, 0.1737], ["Ga", 0.5, 0.3333, 0.1737], ["Ga", 0.6667, 0.6667, 0.1737], ["Ga", 0.8333, 1.0, 0.1737], ["Ga", 0.6667, 0.1667, 0.1737], ["Ga", 0.8333, 0.5, 0.1737], ["Ga", 0.0, 0.8333, 0.1737], ["Ga", 1.0, 0.3333, 0.1737], ["N", 0.0, 0.5, 0.188], ["N", 0.1667, 0.8333, 0.188], ["N", 0.0, 0.0, 0.188], ["N", 0.1667, 0.3333, 0.188], ["N", 0.3333, 0.6667, 0.188], ["N", 0.3333, 0.1667, 0.188], ["N", 0.5, 0.5, 0.188], ["N", 0.6667, 0.8333, 0.188], ["N", 0.5, 0.0, 0.188], ["N", 0.6667, 0.3333, 0.188], ["N", 0.8333, 0.6667, 0.188], ["N", 0.8333, 0.1667, 0.188], ["Ga", 0.0, 0.5, 0.2317], ["Ga", 0.1667, 0.8333, 0.2317], ["Ga", 0.0, 0.0, 0.2317], ["Ga", 0.1667, 0.3333, 0.2317], ["Ga", 0.3333, 0.6667, 0.2317], ["Ga", 0.3333, 0.1667, 0.2317], ["Ga", 0.5, 0.5, 0.2317], ["Ga", 0.6667, 0.8333, 0.2317], ["Ga", 0.5, 0.0, 0.2317], ["Ga", 0.6667, 0.3333, 0.2317], ["Ga", 0.8333, 0.6667, 0.2317], ["Ga", 0.8333, 0.1667, 0.2317], ["N", 0.1667, 0.6667, 0.2459], ["N", 0.3333, 1.0, 0.2459], ["N", 0.1667, 0.1667, 0.2459], ["N", 0.3333, 0.5, 0.2459], ["N", 0.5, 0.8333, 0.2459], ["N", 0.5, 0.3333, 0.2459], ["N", 0.6667, 0.6667, 0.2459], ["N", 0.8333, 1.0, 0.2459], ["N", 0.6667, 0.1667, 0.2459], ["N", 0.8333, 0.5, 0.2459], ["N", 0.0, 0.8333, 0.2459], ["N", 1.0, 0.3333, 0.2459], ["H", 0.3333, 1.0, 0.2687], ["H", 0.1667, 0.1667, 0.2687], ["H", 0.3333, 0.5, 0.2687], ["H", 0.5, 0.8333, 0.2687], ["H", 0.6667, 0.6667, 0.2687], ["H", 0.6667, 0.1667, 0.2687], ["H", 0.8333, 0.5, 0.2687], ["H", 0.0, 0.8333, 0.2687], ["H", 1.0, 0.3333, 0.2687], ["Al", 0.7835, 0.5443, 0.7302], ["Al", 0.9356, 0.0122, 0.7992], ["Al", 0.9916, 0.8552, 0.8363], ["O", 0.0869, 0.2052, 0.8088], ["O", 0.332, 0.3943, 0.7171], ["O", 0.8622, 0.8869, 0.7066], ["O", 0.7135, 0.1859, 0.8569], ["O", 0.1371, 0.5692, 0.8494], ["O", 0.603, 0.4013, 0.739], ["O", 0.8297, 0.466, 0.8551], ["O", 0.8486, 0.1433, 0.9549], ["O", 0.5064, 0.5317, 0.6672], ["O", 0.3745, 0.8308, 0.836], ["Al", 0.2333, 0.1669, 0.8073], ["Al", 0.5089, 0.4818, 0.7301], ["Al", 0.4022, 0.1892, 0.8847], ["Al", 0.6534, 0.7365, 0.8321], ["O", 0.3321, 0.5039, 0.856], ["O", 0.2349, 0.1833, 0.7642], ["O", 0.9707, 0.9745, 0.8675], ["Al", 0.5645, 0.3561, 0.9336], ["O", 0.4464, 0.6726, 0.7104], ["Al", 0.0977, 0.1553, 0.8758], ["Y", 0.5631, 0.9715, 0.8698], ["Al", 0.6807, 0.9845, 0.9413], ["O", 0.5483, 0.4958, 0.9576], ["O", 0.0747, 0.1599, 0.9154], ["O", 0.8, 0.1039, 0.7273], ["Al", 0.2581, 0.7835, 0.7418], ["O", 0.4915, 0.6832, 0.8141], ["O", 0.2367, 0.3266, 0.9572], ["O", 0.996, 0.5442, 0.9572], ["O", 0.6688, 0.6309, 0.717], ["O", 0.6657, 0.3269, 0.668], ["Al", 0.7366, 0.3285, 0.8837], ["Al", 0.8942, 0.0666, 0.7004], ["Al", 0.341, 0.499, 0.6825], ["O", 0.2232, 0.3265, 0.6655], ["O", 0.2425, 0.0468, 0.9099], ["O", 0.6691, 0.8343, 0.9607], ["O", 0.3848, 0.3561, 0.8111], ["Al", 0.1434, 0.704, 0.9423], ["O", 0.2074, 0.8573, 0.9636], ["O", 0.0435, 0.9894, 0.9584], ["O", 0.0849, 0.9902, 0.8108], ["O", 0.8455, 0.1415, 0.6702], ["Al", 0.3177, 0.6473, 0.831], ["O", 0.6393, 0.1551, 0.7938], ["O", 0.6136, 0.818, 0.6672], ["O", 0.8526, 0.4222, 0.7326], ["O", 0.0362, 0.7647, 0.9181], ["Al", 0.1391, 0.0012, 0.7501], ["Al", 0.1793, 0.282, 0.7394], ["O", 0.3312, 0.8536, 0.7072], ["O", 0.6653, 0.826, 0.7558], ["O", 0.6614, 0.8417, 0.8622], ["O", 0.04, 0.003, 0.6655], ["O", 0.9697, 0.6932, 0.8196], ["O", 0.7835, 0.0395, 0.9044], ["O", 0.219, 0.0325, 0.7144], ["O", 0.845, 0.6784, 0.7595], ["O", 0.8282, 0.8334, 0.8192], ["Al", 0.7761, 0.194, 0.819], ["O", 0.1342, 0.6163, 0.7256], ["O", 0.3157, 0.6382, 0.6647], ["O", 0.7281, 0.4585, 0.9115], ["O", 0.4057, 0.8016, 0.7613], ["O", 0.9955, 0.4863, 0.6694], ["Y", 0.404, 0.006, 0.9371], ["Al", 0.9329, 0.2066, 0.9149], ["Al", 0.1698, 0.4593, 0.8743], ["Al", 0.9425, 0.8276, 0.9378], ["O", 0.9614, 0.9589, 0.7613], ["O", 0.3951, 0.0295, 0.8705], ["Al", 0.9931, 0.7065, 0.7801], ["Y", 0.7395, 0.2426, 0.6992], ["Al", 0.0813, 0.3532, 0.7978], ["O", 0.0762, 0.167, 0.7116], ["O", 0.808, 0.7213, 0.6609], ["O", 0.9384, 0.3528, 0.8155], ["Al", 0.9761, 0.5296, 0.8279], ["O", 0.6074, 0.5673, 0.8449], ["O", 0.8663, 0.3287, 0.9114], ["O", 0.2966, 0.6772, 0.958], ["O", 0.5452, 0.2031, 0.9105], ["O", 0.4824, 0.9765, 0.6676], ["O", 0.5309, 0.1125, 0.7256], ["Al", 0.1915, 0.1452, 0.6846], ["O", 0.2429, 0.5154, 0.9105], ["O", 0.4076, 0.337, 0.9119], ["Al", 0.837, 0.4345, 0.9373], ["Al", 0.9631, 0.8242, 0.6825], ["O", 0.5691, 0.0227, 0.9647], ["Al", 0.0563, 0.6361, 0.6903], ["Al", 0.0164, 0.4766, 0.7486], ["O", 0.3574, 0.1664, 0.96], ["Al", 0.6803, 0.4592, 0.8383], ["O", 0.5357, 0.3268, 0.8603], ["Al", 0.1978, 0.1441, 0.9397], ["Al", 0.6558, 0.6919, 0.6807], ["Al", 0.4222, 0.4035, 0.8514], ["Al", 0.8064, 0.909, 0.8859], ["O", 0.8195, 0.6954, 0.9615], ["O", 0.0828, 0.3573, 0.757], ["O", 0.9287, 0.672, 0.7065], ["O", 0.1504, 0.8454, 0.7614], ["O", 0.4633, 0.5483, 0.7617], ["Al", 0.3549, 0.4506, 0.9291], ["O", 0.797, 0.7971, 0.9145], ["O", 0.2692, 0.219, 0.8613], ["Al", 0.3782, 0.7052, 0.9217], ["O", 0.6832, 0.4253, 0.8016], ["Y", 0.5304, 0.2571, 0.7786], ["Y", 0.6421, 0.0159, 0.7602], ["Al", 0.809, 0.8107, 0.7433], ["Al", 0.4881, 0.7112, 0.7482], ["Al", 0.1773, 0.8728, 0.8933], ["O", 0.3489, 0.0902, 0.8101], ["O", 0.2425, 0.5112, 0.8019], ["O", 0.4912, 0.6313, 0.9237], ["Al", 0.3114, 0.9538, 0.8359], ["O", 0.5204, 0.8893, 0.9164], ["O", 0.0281, 0.5663, 0.7824], ["Al", 0.4421, 0.8023, 0.6832], ["O", 0.8059, 0.0631, 0.8024], ["O", 0.102, 0.7885, 0.6668], ["O", 0.0387, 0.2814, 0.8755], ["O", 0.3403, 0.1399, 0.6686], ["O", 0.2612, 0.7804, 0.9099], ["Al", 0.3879, 0.0354, 0.6968], ["Al", 0.6579, 0.6824, 0.9415], ["O", 0.6887, 0.3462, 0.9613], ["O", 0.1428, 0.8698, 0.8555], ["Al", 0.403, 0.5139, 0.7976]]}, "structure_after_r2scan": {"lattice_angstrom": [[9.567, 5.524, 0.0], [-9.567, 5.524, 0.0], [0.0, 0.0, 44.846]], "sites_fractional": [["Ga", 0.9933, 0.4943, 0.6282], ["Ga", 0.1548, 0.8252, 0.6261], ["Ga", 0.9992, 0.9973, 0.624], ["Ga", 0.1663, 0.3278, 0.6256], ["Ga", 0.3238, 0.6594, 0.6227], ["Ga", 0.3342, 0.1619, 0.6269], ["Ga", 0.4948, 0.4972, 0.625], ["Ga", 0.6558, 0.8316, 0.6254], ["Ga", 0.4954, 0.9979, 0.6262], ["Ga", 0.6637, 0.3322, 0.6276], ["Ga", 0.8237, 0.6666, 0.6227], ["Ga", 0.8323, 0.1609, 0.6286], ["N", 0.1576, 0.6614, 0.6113], ["N", 0.326, 0.9928, 0.6121], ["N", 0.1674, 0.1629, 0.6111], ["N", 0.3287, 0.4953, 0.6103], ["N", 0.4912, 0.8307, 0.6106], ["N", 0.496, 0.3308, 0.6121], ["N", 0.6554, 0.6647, 0.6098], ["N", 0.829, 0.9948, 0.6123], ["N", 0.666, 0.1635, 0.6127], ["N", 0.8295, 0.4999, 0.6121], ["N", 0.9948, 0.8305, 0.6099], ["N", 0.9975, 0.3287, 0.6131], ["Ga", 0.1645, 0.6659, 0.5679], ["Ga", 0.3323, 0.9989, 0.5684], ["Ga", 0.1677, 0.1666, 0.5678], ["Ga", 0.333, 0.499, 0.5673], ["Ga", 0.4992, 0.8336, 0.5675], ["Ga", 0.4997, 0.3329, 0.5684], ["Ga", 0.6648, 0.6666, 0.5671], ["Ga", 0.8326, 0.9997, 0.5683], ["Ga", 0.6671, 0.1663, 0.5689], ["Ga", 0.8331, 0.4995, 0.5684], ["Ga", 0.0, 0.8333, 0.5671], ["Ga", 0.9996, 0.3328, 0.5689], ["N", 0.0, 0.5, 0.5535], ["N", 0.1667, 0.8333, 0.5535], ["N", 0.0, 0.0, 0.5535], ["N", 0.1667, 0.3333, 0.5535], ["N", 0.3333, 0.6667, 0.5535], ["N", 0.3333, 0.1667, 0.5535], ["N", 0.5, 0.5, 0.5535], ["N", 0.6667, 0.8333, 0.5535], ["N", 0.5, 0.0, 0.5535], ["N", 0.6667, 0.3333, 0.5535], ["N", 0.8333, 0.6667, 0.5535], ["N", 0.8333, 0.1667, 0.5535], ["Ga", 0.0, 0.5, 0.5098], ["Ga", 0.1667, 0.8333, 0.5098], ["Ga", 0.0, 0.0, 0.5098], ["Ga", 0.1667, 0.3333, 0.5098], ["Ga", 0.3333, 0.6667, 0.5098], ["Ga", 0.3333, 0.1667, 0.5098], ["Ga", 0.5, 0.5, 0.5098], ["Ga", 0.6667, 0.8333, 0.5098], ["Ga", 0.5, 0.0, 0.5098], ["Ga", 0.6667, 0.3333, 0.5098], ["Ga", 0.8333, 0.6667, 0.5098], ["Ga", 0.8333, 0.1667, 0.5098], ["N", 0.1667, 0.6667, 0.4955], ["N", 0.3333, 1.0, 0.4955], ["N", 0.1667, 0.1667, 0.4955], ["N", 0.3333, 0.5, 0.4955], ["N", 0.5, 0.8333, 0.4955], ["N", 0.5, 0.3333, 0.4955], ["N", 0.6667, 0.6667, 0.4955], ["N", 0.8333, 1.0, 0.4955], ["N", 0.6667, 0.1667, 0.4955], ["N", 0.8333, 0.5, 0.4955], ["N", 0.0, 0.8333, 0.4955], ["N", 1.0, 0.3333, 0.4955], ["Ga", 0.1667, 0.6667, 0.4519], ["Ga", 0.3333, 1.0, 0.4519], ["Ga", 0.1667, 0.1667, 0.4519], ["Ga", 0.3333, 0.5, 0.4519], ["Ga", 0.5, 0.8333, 0.4519], ["Ga", 0.5, 0.3333, 0.4519], ["Ga", 0.6667, 0.6667, 0.4519], ["Ga", 0.8333, 1.0, 0.4519], ["Ga", 0.6667, 0.1667, 0.4519], ["Ga", 0.8333, 0.5, 0.4519], ["Ga", 0.0, 0.8333, 0.4519], ["Ga", 1.0, 0.3333, 0.4519], ["N", 0.0, 0.5, 0.4376], ["N", 0.1667, 0.8333, 0.4376], ["N", 0.0, 0.0, 0.4376], ["N", 0.1667, 0.3333, 0.4376], ["N", 0.3333, 0.6667, 0.4376], ["N", 0.3333, 0.1667, 0.4376], ["N", 0.5, 0.5, 0.4376], ["N", 0.6667, 0.8333, 0.4376], ["N", 0.5, 0.0, 0.4376], ["N", 0.6667, 0.3333, 0.4376], ["N", 0.8333, 0.6667, 0.4376], ["N", 0.8333, 0.1667, 0.4376], ["Ga", 0.0, 0.5, 0.394], ["Ga", 0.1667, 0.8333, 0.394], ["Ga", 0.0, 0.0, 0.394], ["Ga", 0.1667, 0.3333, 0.394], ["Ga", 0.3333, 0.6667, 0.394], ["Ga", 0.3333, 0.1667, 0.394], ["Ga", 0.5, 0.5, 0.394], ["Ga", 0.6667, 0.8333, 0.394], ["Ga", 0.5, 0.0, 0.394], ["Ga", 0.6667, 0.3333, 0.394], ["Ga", 0.8333, 0.6667, 0.394], ["Ga", 0.8333, 0.1667, 0.394], ["N", 0.1667, 0.6667, 0.3797], ["N", 0.3333, 1.0, 0.3797], ["N", 0.1667, 0.1667, 0.3797], ["N", 0.3333, 0.5, 0.3797], ["N", 0.5, 0.8333, 0.3797], ["N", 0.5, 0.3333, 0.3797], ["N", 0.6667, 0.6667, 0.3797], ["N", 0.8333, 1.0, 0.3797], ["N", 0.6667, 0.1667, 0.3797], ["N", 0.8333, 0.5, 0.3797], ["N", 0.0, 0.8333, 0.3797], ["N", 1.0, 0.3333, 0.3797], ["H", 0.3333, 1.0, 0.357], ["H", 0.1667, 0.1667, 0.357], ["H", 0.3333, 0.5, 0.357], ["H", 0.5, 0.8333, 0.357], ["H", 0.6667, 0.6667, 0.357], ["H", 0.6667, 0.1667, 0.357], ["H", 0.8333, 0.5, 0.357], ["H", 0.0, 0.8333, 0.357], ["H", 1.0, 0.3333, 0.357], ["Ga", 0.0033, 0.5085, 0.9991], ["Ga", 0.1755, 0.8417, 0.0031], ["Ga", 0.0058, 0.0004, 0.9993], ["Ga", 0.1798, 0.3382, 0.9967], ["Ga", 0.3331, 0.6731, 0.998], ["Ga", 0.3406, 0.1703, 0.0006], ["Ga", 0.5083, 0.5004, 0.9992], ["Ga", 0.6691, 0.8361, 0.0017], ["Ga", 0.5149, 0.0074, 0.0036], ["Ga", 0.6717, 0.3354, 0.0017], ["Ga", 0.8347, 0.6716, 0.0012], ["Ga", 0.8411, 0.1696, 0.9962], ["N", 0.1682, 0.6686, 0.0148], ["N", 0.3453, 0.0076, 0.0156], ["N", 0.1709, 0.1694, 0.0135], ["N", 0.3412, 0.5071, 0.0118], ["N", 0.5006, 0.8325, 0.015], ["N", 0.5049, 0.336, 0.015], ["N", 0.6675, 0.6687, 0.0152], ["N", 0.84, 0.0041, 0.0133], ["N", 0.6825, 0.1756, 0.0155], ["N", 0.8378, 0.5057, 0.0144], ["N", 0.0041, 0.8359, 0.0151], ["N", 0.0091, 0.3398, 0.0102], ["Ga", 0.1668, 0.6662, 0.058], ["Ga", 0.3352, 0.0016, 0.0586], ["Ga", 0.1669, 0.1671, 0.0573], ["Ga", 0.3345, 0.5012, 0.0565], ["Ga", 0.4992, 0.832, 0.0582], ["Ga", 0.5004, 0.3338, 0.0582], ["Ga", 0.6662, 0.6665, 0.0582], ["Ga", 0.8347, 0.0014, 0.0573], ["Ga", 0.6698, 0.1684, 0.0584], ["Ga", 0.8344, 0.5011, 0.0579], ["Ga", 0.0, 0.8338, 0.0583], ["Ga", 0.0011, 0.3338, 0.0562], ["N", 0.0, 0.5, 0.0722], ["N", 0.1667, 0.8333, 0.0722], ["N", 0.0, 0.0, 0.0722], ["N", 0.1667, 0.3333, 0.0722], ["N", 0.3333, 0.6667, 0.0722], ["N", 0.3333, 0.1667, 0.0722], ["N", 0.5, 0.5, 0.0722], ["N", 0.6667, 0.8333, 0.0722], ["N", 0.5, 0.0, 0.0722], ["N", 0.6667, 0.3333, 0.0722], ["N", 0.8333, 0.6667, 0.0722], ["N", 0.8333, 0.1667, 0.0722], ["Ga", 0.0, 0.5, 0.1158], ["Ga", 0.1667, 0.8333, 0.1158], ["Ga", 0.0, 0.0, 0.1158], ["Ga", 0.1667, 0.3333, 0.1158], ["Ga", 0.3333, 0.6667, 0.1158], ["Ga", 0.3333, 0.1667, 0.1158], ["Ga", 0.5, 0.5, 0.1158], ["Ga", 0.6667, 0.8333, 0.1158], ["Ga", 0.5, 0.0, 0.1158], ["Ga", 0.6667, 0.3333, 0.1158], ["Ga", 0.8333, 0.6667, 0.1158], ["Ga", 0.8333, 0.1667, 0.1158], ["N", 0.1667, 0.6667, 0.1301], ["N", 0.3333, 1.0, 0.1301], ["N", 0.1667, 0.1667, 0.1301], ["N", 0.3333, 0.5, 0.1301], ["N", 0.5, 0.8333, 0.1301], ["N", 0.5, 0.3333, 0.1301], ["N", 0.6667, 0.6667, 0.1301], ["N", 0.8333, 1.0, 0.1301], ["N", 0.6667, 0.1667, 0.1301], ["N", 0.8333, 0.5, 0.1301], ["N", 0.0, 0.8333, 0.1301], ["N", 1.0, 0.3333, 0.1301], ["Ga", 0.1667, 0.6667, 0.1737], ["Ga", 0.3333, 1.0, 0.1737], ["Ga", 0.1667, 0.1667, 0.1737], ["Ga", 0.3333, 0.5, 0.1737], ["Ga", 0.5, 0.8333, 0.1737], ["Ga", 0.5, 0.3333, 0.1737], ["Ga", 0.6667, 0.6667, 0.1737], ["Ga", 0.8333, 1.0, 0.1737], ["Ga", 0.6667, 0.1667, 0.1737], ["Ga", 0.8333, 0.5, 0.1737], ["Ga", 0.0, 0.8333, 0.1737], ["Ga", 1.0, 0.3333, 0.1737], ["N", 0.0, 0.5, 0.188], ["N", 0.1667, 0.8333, 0.188], ["N", 0.0, 0.0, 0.188], ["N", 0.1667, 0.3333, 0.188], ["N", 0.3333, 0.6667, 0.188], ["N", 0.3333, 0.1667, 0.188], ["N", 0.5, 0.5, 0.188], ["N", 0.6667, 0.8333, 0.188], ["N", 0.5, 0.0, 0.188], ["N", 0.6667, 0.3333, 0.188], ["N", 0.8333, 0.6667, 0.188], ["N", 0.8333, 0.1667, 0.188], ["Ga", 0.0, 0.5, 0.2317], ["Ga", 0.1667, 0.8333, 0.2317], ["Ga", 0.0, 0.0, 0.2317], ["Ga", 0.1667, 0.3333, 0.2317], ["Ga", 0.3333, 0.6667, 0.2317], ["Ga", 0.3333, 0.1667, 0.2317], ["Ga", 0.5, 0.5, 0.2317], ["Ga", 0.6667, 0.8333, 0.2317], ["Ga", 0.5, 0.0, 0.2317], ["Ga", 0.6667, 0.3333, 0.2317], ["Ga", 0.8333, 0.6667, 0.2317], ["Ga", 0.8333, 0.1667, 0.2317], ["N", 0.1667, 0.6667, 0.2459], ["N", 0.3333, 1.0, 0.2459], ["N", 0.1667, 0.1667, 0.2459], ["N", 0.3333, 0.5, 0.2459], ["N", 0.5, 0.8333, 0.2459], ["N", 0.5, 0.3333, 0.2459], ["N", 0.6667, 0.6667, 0.2459], ["N", 0.8333, 1.0, 0.2459], ["N", 0.6667, 0.1667, 0.2459], ["N", 0.8333, 0.5, 0.2459], ["N", 0.0, 0.8333, 0.2459], ["N", 1.0, 0.3333, 0.2459], ["H", 0.3333, 1.0, 0.2687], ["H", 0.1667, 0.1667, 0.2687], ["H", 0.3333, 0.5, 0.2687], ["H", 0.5, 0.8333, 0.2687], ["H", 0.6667, 0.6667, 0.2687], ["H", 0.6667, 0.1667, 0.2687], ["H", 0.8333, 0.5, 0.2687], ["H", 0.0, 0.8333, 0.2687], ["H", 1.0, 0.3333, 0.2687], ["Al", 0.7728, 0.5453, 0.7299], ["Al", 0.9212, 0.0126, 0.7992], ["Al", 0.977, 0.8551, 0.8361], ["O", 0.0728, 0.2065, 0.8085], ["O", 0.3215, 0.3951, 0.7169], ["O", 0.8519, 0.8867, 0.7063], ["O", 0.6964, 0.1838, 0.8564], ["O", 0.1223, 0.5681, 0.8486], ["O", 0.5917, 0.4011, 0.7388], ["O", 0.8141, 0.4639, 0.8549], ["O", 0.8397, 0.1456, 0.9547], ["O", 0.5005, 0.5337, 0.6668], ["O", 0.359, 0.8313, 0.8352], ["Al", 0.2182, 0.1681, 0.807], ["Al", 0.4985, 0.4826, 0.73], ["Al", 0.3887, 0.191, 0.8845], ["Al", 0.6392, 0.7368, 0.8319], ["O", 0.3183, 0.5053, 0.8552], ["O", 0.2206, 0.1838, 0.764], ["O", 0.9575, 0.9768, 0.8673], ["Al", 0.5538, 0.3568, 0.9336], ["O", 0.4384, 0.6745, 0.7101], ["Al", 0.0843, 0.1568, 0.8756], ["Y", 0.5475, 0.9695, 0.8689], ["Al", 0.672, 0.9859, 0.941], ["O", 0.5443, 0.4988, 0.9577], ["O", 0.0646, 0.1627, 0.9153], ["O", 0.7866, 0.101, 0.7265], ["Al", 0.2451, 0.7838, 0.7412], ["O", 0.4782, 0.6851, 0.8136], ["O", 0.2283, 0.329, 0.9568], ["O", 0.9887, 0.545, 0.9564], ["O", 0.659, 0.6309, 0.7169], ["O", 0.6579, 0.3256, 0.6672], ["Al", 0.721, 0.3266, 0.8835], ["Al", 0.884, 0.0664, 0.7002], ["Al", 0.3342, 0.4991, 0.6821], ["O", 0.218, 0.3261, 0.6652], ["O", 0.2318, 0.0496, 0.9098], ["O", 0.6621, 0.8357, 0.9603], ["O", 0.3701, 0.3571, 0.8108], ["Al", 0.1353, 0.7058, 0.9415], ["O", 0.1998, 0.858, 0.9631], ["O", 0.0365, 0.9915, 0.958], ["O", 0.0705, 0.9908, 0.8108], ["O", 0.8389, 0.1429, 0.6697], ["Al", 0.3028, 0.6481, 0.8301], ["O", 0.6245, 0.1542, 0.7931], ["O", 0.6069, 0.8186, 0.6668], ["O", 0.842, 0.4235, 0.7318], ["O", 0.0299, 0.7682, 0.9175], ["Al", 0.1257, 0.0018, 0.7501], ["Al", 0.1672, 0.2832, 0.7391], ["O", 0.3179, 0.8518, 0.7063], ["O", 0.6531, 0.8272, 0.7551], ["O", 0.6472, 0.8403, 0.8625], ["O", 0.0328, 0.0033, 0.6653], ["O", 0.955, 0.6927, 0.8194], ["O", 0.7736, 0.0401, 0.9044], ["O", 0.2071, 0.0323, 0.7145], ["O", 0.8333, 0.6792, 0.7592], ["O", 0.8137, 0.8334, 0.819], ["Al", 0.7608, 0.1931, 0.8184], ["O", 0.1231, 0.6162, 0.7251], ["O", 0.3104, 0.6379, 0.6641], ["O", 0.7167, 0.4592, 0.9114], ["O", 0.3925, 0.8016, 0.7606], ["O", 0.9881, 0.4872, 0.6688], ["Y", 0.3958, 0.0086, 0.9366], ["Al", 0.9219, 0.208, 0.9148], ["Al", 0.1572, 0.461, 0.8737], ["Al", 0.9356, 0.83, 0.9372], ["O", 0.9484, 0.9598, 0.7612], ["O", 0.3774, 0.0268, 0.8707], ["Al", 0.9803, 0.7072, 0.78], ["Y", 0.7292, 0.2416, 0.6989], ["Al", 0.0672, 0.3542, 0.7975], ["O", 0.0658, 0.1679, 0.7112], ["O", 0.8014, 0.723, 0.6606], ["O", 0.9223, 0.3524, 0.8147], ["Al", 0.9598, 0.5285, 0.8274], ["O", 0.5925, 0.5668, 0.8443], ["O", 0.853, 0.3279, 0.9109], ["O", 0.2907, 0.6796, 0.9577], ["O", 0.5344, 0.2051, 0.9097], ["O", 0.4749, 0.9752, 0.6674], ["O", 0.521, 0.1102, 0.7247], ["Al", 0.1828, 0.1448, 0.6847], ["O", 0.234, 0.518, 0.9097], ["O", 0.397, 0.3388, 0.9117], ["Al", 0.8271, 0.4356, 0.9367], ["Al", 0.9551, 0.8251, 0.6825], ["O", 0.5604, 0.0246, 0.9641], ["Al", 0.0456, 0.6359, 0.69], ["Al", 0.0047, 0.4777, 0.7483], ["O", 0.3518, 0.1711, 0.9594], ["Al", 0.666, 0.4588, 0.8381], ["O", 0.5205, 0.3264, 0.8598], ["Al", 0.1887, 0.1471, 0.9394], ["Al", 0.6497, 0.6939, 0.6807], ["Al", 0.4078, 0.4043, 0.8509], ["Al", 0.7937, 0.909, 0.8857], ["O", 0.8147, 0.6987, 0.9612], ["O", 0.0694, 0.3574, 0.7566], ["O", 0.9189, 0.6721, 0.7061], ["O", 0.1372, 0.8454, 0.7609], ["O", 0.4524, 0.5496, 0.7614], ["Al", 0.343, 0.4522, 0.9282], ["O", 0.7883, 0.7967, 0.914], ["O", 0.256, 0.2207, 0.8615], ["Al", 0.3709, 0.7074, 0.9214], ["O", 0.6716, 0.4256, 0.8016], ["Y", 0.5173, 0.2585, 0.7787], ["Y", 0.627, 0.0163, 0.7592], ["Al", 0.7971, 0.8116, 0.7432], ["Al", 0.4763, 0.712, 0.7481], ["Al", 0.1716, 0.877, 0.8925], ["O", 0.3338, 0.0917, 0.8101], ["O", 0.2293, 0.5124, 0.8009], ["O", 0.4825, 0.6319, 0.9236], ["Al", 0.2956, 0.9544, 0.8355], ["O", 0.5118, 0.8912, 0.916], ["O", 0.0147, 0.567, 0.7819], ["Al", 0.4332, 0.8017, 0.6831], ["O", 0.7913, 0.0625, 0.8023], ["O", 0.092, 0.7872, 0.6662], ["O", 0.0265, 0.2832, 0.8753], ["O", 0.3312, 0.1375, 0.6686], ["O", 0.2534, 0.7813, 0.9092], ["Al", 0.3786, 0.034, 0.6964], ["Al", 0.6506, 0.6831, 0.9413], ["O", 0.6803, 0.3461, 0.961], ["O", 0.1283, 0.8702, 0.8552], ["Al", 0.3902, 0.5156, 0.7973]]}, "definitions": "The barrier for holes is the channel's valence edge less the insulator's, and that for electrons is the insulator's conduction edge less the channel's. By our own rule, the glass's valence edge passes over one filled level for every 20 anions, which in oxides usually puts it 0.2 to 0.7 eV under the highest, and with nitrogen can put it further. Its conduction edge passes over up to as many empty levels that are spread over fewer than ten atoms.", "run_times": ["r²SCAN and HSE06 on the channel's crystal (4 atoms): 11 s on 16 vCPUs (Intel Xeon).", "melt, quench and vibrations of the glass with PET-MAD, 6 runs (120 atoms): 1,290 to 1,602 s each on 4 vCPUs (Intel Xeon).", "r²SCAN relaxation of the glass in the DFT code, 6 runs (120 atoms): 128 to 296 s each on 16 vCPUs (AMD EPYC, Intel Xeon).", "levels of the glass in the DFT code, once with HSE06 and twice with dielectric-dependent PBE0, 6 runs (120 atoms): 147 to 430 s each on 16 vCPUs (AMD EPYC, Intel Xeon).", "melt and quench of the insulator on the channel with PET-MAD, 10 runs (302 atoms): 955 to 2,778 s each on 16 vCPUs (AMD EPYC, Intel Xeon).", "r²SCAN relaxation of the stack in the DFT code, 10 runs (392 atoms): 277 to 527 s each on 16 vCPUs (AMD EPYC, Intel Xeon)."]}